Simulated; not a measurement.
{"formula": "Rb2UNbO6", "space_group": "Fm-3m", "property": "refractive index and optical absorption", "method": {"name": "r²SCAN+U by independent particles, moved to HSE06's gap, without excitons, local fields, phonons or spin–orbit coupling", "program": "dft", "known_error": "We have no test on magnets, and in our tests on 54 other crystals with direct gaps over 1.2 eV, it missed the refractive index measured below the gap by 3% on average."}, "notes": ["In a magnet one shift for all transitions is crude, and those within an ion's own shell, which colour many such crystals, are missing. With uranium, spin–orbit coupling could lower the edge by anything from almost nothing to about 1.2 eV, and no value from this spectrum is corrected for that. If p, d or f levels of uranium form a band edge, spin–orbit coupling mixes them, which can brighten a weak or forbidden transition, though not one that parity forbids. r²SCAN+U misplaces the f levels of uranium, so the transitions from or to them are unreliable.", "Spin–orbit coupling, which is left out, splits a partly filled f shell, and may change the gap and this spectrum markedly.", "The onsets share the error of HSE06's gap. We have no test on such magnets, and in our tests on four magnetic dioxides of actinides HSE06 missed the measured gap by 0.3 eV on average.", "The remaining notes are on the crystal's structure and ground state.", "The ground state's moments on uranium are the spins alone, without the orbital moments that spin–orbit coupling brings. The real moments on uranium, and their order, may be quite different, or they may vanish.", "In our tests on UO₂, CeO₂ and CeF₃, the gap in r²SCAN+U was about 1 to 3 eV too narrow (against the measured gaps in Chen and Kaltsoyannis, J. Phys. Chem. C 126, 11426, 2022; Lukens et al., Chemical Science, 2023; and Itoh et al., Journal of Luminescence, 2009).", "With spin–orbit coupling a gap in r²SCAN+U is usually too narrow, so it needn't be nearer the real one than the gap without.", "r²SCAN+U can choose the wrong magnetic order, or give one to a crystal that really has none."], "structure": {"cell": {"a": 8.375}, "sites": [["Rb", "8c", 0.25, 0.25, 0.25], ["U", "4a", 0, 0, 0], ["Nb", "4b", 0.5, 0.5, 0.5], ["O", "24e", 0.2599, 0, 0]], "relaxed_in": "r²SCAN+U (U = 1 eV on uranium)", "starting_structure": "a calculated one from the Alexandria database"}, "values": {"refractive_index_at_long_wavelengths": 2.13, "electronic_permittivity": 4.55, "refractive_index_at_589_nm": 2.2, "abbe_number": 22, "onset_of_direct_absorption_at_1_per_μm_eV": 4.46, "onset_above_band_gap_eV": 0.9, "onset_of_direct_absorption_at_10_per_μm_eV": 4.54, "direct_absorption_at_589_nm_per_μm": 0, "efficiency_of_an_ideal_solar_cell_0.5_μm_thick_by_direct_absorption_percent": 0.2}, "ground_state": {"method": "r²SCAN+U", "program": "dft", "energy_above_hull_meV_per_atom": 27, "magnetic_order": "antiferromagnetic"}, "notes_on_the_results": {"notes": ["Every transition is moved up by 1.21 eV, which makes the least direct gap 3.58 eV, as in HSE06. That is also its band gap, to within 0.02 eV.", "The transition across r²SCAN+U's least direct gap is forbidden or nearly so: its Kane energy 2|p|²/m is under 0.01 eV. The first transition at that point whose mean Kane energy is 1 eV or more lies 1.34 eV higher.", "Direct absorption that is under 1 per μm, but can still matter in a thick piece, begins at the least direct gap of 3.58 eV.", "Up to 11 eV, the mean ε₂, smoothed by 0.1 eV, has a peak of 8.1 at 5.9 eV."]}, "run_times": {"this_property": ["HSE06 single point with band energies, 2 runs (20 atoms, 36 k-points, bands at 3 k-points, spin-polarised): 2.8 to 3.1 min each on 16 vCPUs (Intel Xeon).", "PBEsol+U single point, 2 runs (20 atoms, 16 k-points, spin-polarised): 12 to 14 s each on 4 vCPUs (Intel Xeon).", "PBEsol+U search for the lowest filling of the orbitals (20 atoms, 16 k-points, spin-polarised, light settings): 57 s on 4 vCPUs (Intel Xeon).", "r²SCAN+U single point with independent-particle optics, 2 runs (20 atoms, 256 k-points, spin-polarised): 38 s (1 k-point for the optics, 64 empty bands) and 13 min (97 empty bands, k·p interpolation between the k-points) on 16 vCPUs (Intel Xeon).", "Together these used 5.4 vCPU-hours."]}}